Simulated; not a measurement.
{"formula": "CaWO4", "space_group": "I4_1/a", "property": "sound speeds, the Debye temperature, and rough estimates of the thermal conductivity", "method": {"name": "Christoffel's equation for sound, starting from the crystal as relaxed in MS2", "program": "VASP 6.6.1", "run_in": "MS2", "by_quantity": ["Debye temperature, longitudinal speed of sound, transverse speed of sound: MS2, from the elastic constants"], "in_general": "The elastic constants, from strained cells in the ground state's own method, give the speeds and the Debye temperature. Cahill's model gives the conductivity of a glass, and Slack's formula a rough one for the crystal, with no scattering calculated and the anharmonicity guessed from Poisson's ratio. In our test on 51 measured crystals, with r²SCAN's elastic constants, Slack's was typically off by a factor of 2.6, either way. The ground state's own program gives the stresses. Our own scripts fit the elastic constants to them, and apply the published formulas."}, "values": {"longitudinal_sound_speed_of_a_polycrystal_in_km/s": 4.58, "shear_sound_speed_of_a_polycrystal_in_km/s": 2.39, "Debye_mean_of_the_sound_speeds_in_km/s": 2.65, "highest_sound_speed_in_any_direction_in_km/s": 5.17, "lowest_sound_speed_in_any_direction_in_km/s": 1.78, "acoustic_impedance_of_a_polycrystal_in_MRayl": 28.1, "Debye_temperature_from_the_elastic_constants_in_K": 336, "least_lattice_thermal_conductivity_at_300_K_by_Cahill's_model_in_W/(m_K)": 0.86, "lattice_thermal_conductivity_at_300_K_by_Slack's_formula_in_W/(m_K)": 2.4}, "structure": {"origin_choice": 2, "cell": {"a": 5.244, "c": 11.337}, "sites": [["Ca", "4a", 0, 0.25, 0.125], ["W", "4b", 0, 0.25, 0.625], ["O", "16f", 0.1533, 0.0084, 0.7112]], "relaxed_in": "MS2", "starting_structure": "a measured one from the Crystallography Open Database"}, "notes_on_the_results": {"notes": ["Sound, from the elastic constants by VASP's MS2: in a polycrystal 4.58 km/s lengthwise and 2.39 in shear, from a bulk modulus of 81.5 GPa, a shear modulus of 35.1 GPa and a density of 6.13 g/cm³. Its acoustic impedance is 28.1 MRayl.", "The three waves' speeds in km/s are 4.92, 2.39 and 2.27 along a; 4.59, 2.27 and 2.27 along c. Over all directions they range from 1.78 to 5.17.", "Debye temperature: 336 K, from a mean speed of 2.65 km/s, which is over the single crystal's directions and weights the slowest waves most.", "Cahill's model gives 0.86 W/(m K) at 300 K for the conductivity that its lattice would have as a glass, which is roughly the least that it could have.", "Slack's formula gives 2.4 W/(m K) at 300 K, for 12 atoms in the primitive cell and a Grüneisen parameter of 1.85, which is only guessed from Poisson's ratio, 0.31. No scattering of phonons was calculated."]}, "run_times": {"this_calculation": ["The learned potential PET-OMat, finite-difference Hessian to precondition DFT's relaxation, 5 runs (12 atoms): 8 to 11 s each on 4 vCPUs (Intel Xeon), summing to 49 s.", "VASP, MS2 relaxation in a fixed cell for the elastic constants, 5 runs (12 atoms, 128 k-points): from 1.9 min (2 steps) to 9.9 min (6 steps) on 16 vCPUs, summing to 26 min.", "Together these used 7.0 vCPU-hours."]}}